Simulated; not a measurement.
{"formula": "Ba3Fe2HfO8", "space_group": "P-3m1", "property": "lattice thermal conductivity", "of": {"temperature_K": 300}, "method": {"name": "harmonic phonons by finite displacements in r²SCAN+U", "program": "Our DFT code for the forces and phonopy 4.13 for the interpolation, with our own scripts for the force constants and sums", "known_error": "In our tests of r²SCAN, 11 of 136 crystals with a measured structure had an imaginary mode, and in 7 crystals whose lowest mode was at 20i to 73i cm⁻¹, VASP's lay within 9 cm⁻¹ of it."}, "notes": ["The values leave out spin–orbit coupling.", "The remaining notes are on the crystal's structure and ground state.", "In our tests on oxides, the gap in r²SCAN with a U missed measured ones by 0.5 eV on average, and was about as often too wide as too narrow.", "r²SCAN+U can choose the wrong magnetic order, or give one to a crystal that really has none."], "caution": "Some of these results are doubtful; see the notes after them.", "values": {"conductivity_W_per_m_K": null}, "structure": {"cell": {"a": 5.867, "c": 7.476}, "sites": [["Ba", "1a", 0, 0, 0], ["Ba", "2d", "1/3", "2/3", 0.3405], ["Fe", "2d", "1/3", "2/3", 0.7778], ["Hf", "1b", 0, 0, 0.5], ["O", "2d", "1/3", "2/3", 0.0169], ["O", "6i", 0.1636, 0.8364, 0.6676]], "relaxed_in": "r²SCAN+U (U = 2.5 eV on Fe)", "starting_structure": "a calculated one from the Alexandria database"}, "ground_state": {"method": "r²SCAN+U", "program": "our DFT code", "energy_above_hull_meV_per_atom": 65, "magnetic_order": "antiferromagnetic"}, "notes_on_the_results": {"notes": ["No conductivity was calculated, since the Boltzmann equation needs every phonon to be real.", "There are imaginary modes at 4 of the 4 wavevectors that were calculated. The lowest calculated mode is 105i cm⁻¹ at Γ. It has 74% of its kinetic energy on O and 25% on Ba, and moves the atoms mostly perpendicular to c. O moves furthest. So the crystal would distort at 0 K, unless zero-point motion prevents it. Heat can make such a structure stable, which harmonic phonons can't show."]}, "run_times": {"this_property": ["Our DFT code, r²SCAN+U single point (14 atoms, 144 k-points, spin-polarised): 56 s on 4 vCPUs (Intel Xeon).", "Our DFT code, r²SCAN+U single point, 49 runs (spin-polarised): from 16 s (14 atoms, 144 k-points) to 2.3 min (28 atoms, 72 k-points) on 16 vCPUs, summing to 51 min.", "Our DFT code, PBEsol+U single point, 2 runs (14 atoms, spin-polarised): 12 s (48 k-points) and 77 s (240 k-points) on 4 vCPUs (Intel Xeon).", "Our DFT code, PBEsol+U relaxation (14 atoms, 48 k-points, spin-polarised, 5 steps): 17 s on 4 vCPUs (Intel Xeon).", "Our DFT code, PBEsol+U single point with band energies (14 atoms, 240 k-points, bands at 39 k-points, spin-polarised): 21 s on 16 vCPUs (Intel Xeon).", "Our DFT code, PBEsol+U single point with band energies (14 atoms, 240 k-points, bands at 21 k-points, spin-polarised): 1.7 min on 4 vCPUs (Intel Xeon).", "Our DFT code, PBEsol+U DFPT permittivity and Born charges with their ground state (14 atoms, 100 k-points, further k-points of its own for the field's response, spin-polarised): 90 s on 16 vCPUs (Intel Xeon).", "phonopy, phonon spectrum and thermal properties from given force constants (14 atoms): 4 s on 4 vCPUs (AMD EPYC).", "phonopy, phonon density of states from given force constants (14 atoms): 2 s on 4 vCPUs (AMD EPYC).", "Together these used 14 vCPU-hours."]}}